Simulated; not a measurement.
{"formula": "Zr5AuZn4", "space_group": "P4/mmm", "property": "Bader charges", "method": {"name": "r²SCAN, with Bader's analysis of the density", "program": "our DFT code", "known_error": "In our tests on over 100 crystals, our DFT code's and VASP's mean charges of an element differed by 0.01 e in the median, and by about 0.3 e at most, in perchlorates, where our DFT code's match a calculation with all the electrons."}, "notes": ["Sites are numbered by element in the order of the structure's list, and are given only where an element's atoms differ by 0.05 e or more.", "A Bader charge is not an oxidation state: in a salt it's usually smaller, and in an alloy it also counts how the atoms share the space.", "Our own script averages the atoms' charges, and gives any maximum of the density on a bond between two like atoms of a non-metal or metalloid to those atoms.", "Electrons between the atoms, as in an electride, count as an atom's unless the density has a maximum there.", "The values leave out spin–orbit coupling."], "structure": {"cell": {"a": 3.311, "c": 17.016}, "sites": [["Zr", "1a", 0, 0, 0], ["Zr", "2g", 0, 0, 0.196], ["Zr", "2g", 0, 0, 0.393], ["Au", "1d", 0.5, 0.5, 0.5], ["Zn", "2h", 0.5, 0.5, 0.0981], ["Zn", "2h", 0.5, 0.5, 0.2946]], "relaxed_in": "r²SCAN", "starting_structure": "a calculated one from the Alexandria database"}, "values": {"mean_charges_e": {"Zr": 1.17, "Au": -1.49, "Zn": -1.09}, "charges_of_unlike_sites_e": {"Zr1": 1.1, "Zr2": 1.09, "Zr3": 1.29}, "mean_basin_volumes_Å3": {"Zr": 16.5, "Au": 24.8, "Zn": 19.8}}, "ground_state": {"method": "r²SCAN", "program": "our DFT code", "energy_above_hull_meV_per_atom": 28, "magnetic_order": "none"}, "run_times": {"this_property": ["Our DFT code, r²SCAN single point with Bader charges (10 atoms, 484 k-points): 22 s on 4 vCPUs (AMD EPYC)."]}}